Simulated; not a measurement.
{"formula": "Sr3MgSi2O8", "space_group": "P-3m1", "property": "vacancy", "of": {"defect": "O vacancy", "site": ["O", "2d", "1/3", "2/3", 0.0075], "charge": 0}, "method": {"name": "r²SCAN supercell, relaxed in a fixed cell", "program": "dft", "known_error": "In 25 pure metals the vacancy's energy was 0.3 eV from the measured one on average and up to 1.1 eV off, and O's in twelve oxides 0.8 eV and up to 1.9; no alloy or metallic compound was checked, and of magnetic compounds only two oxides, whose O vacancies were 0.3 and 0.9 eV too high."}, "notes": ["It is in a supercell of 112 atoms that repeats every 10.9 Å.", "In the compound the chemical potential of O is at most its element's, and wherever it is lower, the vacancy costs less by as much.", "Only the neutral defect was calculated, though in a crystal with a gap a charged one may cost less.", "An element's sites are numbered in the order in which the structure lists them.", "The remaining notes are on the crystal's structure and ground state.", "The gap in r²SCAN is typically 20 to 30% too narrow, by our tests."], "caution": "Some of these results are doubtful; see the notes after them.", "values": {"formation_energy_with_its_atom_put_in_its_element_eV": 5.79, "the_same_with_no_atom_moved_eV": 6.11, "element_as": "O₂ molecules", "change_of_net_moment_muB": 0.0}, "structure": {"cell": {"a": 5.449, "c": 6.925}, "sites": [["Sr", "1a", 0, 0, 0], ["Sr", "2d", "1/3", "2/3", 0.3419], ["Mg", "1b", 0, 0, 0.5], ["Si", "2d", "1/3", "2/3", 0.7775], ["O", "2d", "1/3", "2/3", 0.0075], ["O", "6i", 0.1733, 0.8267, 0.6841]], "relaxed_in": "r²SCAN", "starting_structure": "a calculated one from the Alexandria database"}, "ground_state": {"method": "r²SCAN", "program": "dft", "energy_above_hull_meV_per_atom": 6, "magnetic_order": "none"}, "notes_on_the_results": {"notes": ["Another defect let the crystal relax to a form that is 5 meV per atom lower, so the crystal is unstable at 0 K, and these numbers are for the undistorted form.", "Of the sites that DFT relaxed, the cheapest is O1.", "Relaxing moves the nearest atom, Si, by 0.18 Å inwards.", "The crystal's gap in r²SCAN is 5.66 eV, and the vacancy leaves 2.0 electrons in it, about 2.0 eV above the valence band.", "A learned potential (PET-OMat) finds the crystal itself ready to distort, which may be its own error, so DFT started from the undistorted crystal. Other minima weren't looked for, and one may be lower. Also relaxed: O2, 0.13 eV higher (its largest move is O's 0.46 Å, its shortest new contact is O–Sr at 2.54 Å and its highest filled level lies about 2.0 eV above the valence band).", "The remaining notes are on the crystal's structure and ground state.", "The crystal lies 6 meV per atom above another structure of this formula, one from the Materials Project in space group C2/c."]}, "run_times": {"this_property": ["The learned potential PET-OMat, relaxations of a supercell with a vacancy (111 atoms, 2 defect positions): 1.9 min on 16 vCPUs (Intel Xeon).", "r²SCAN relaxation in a fixed cell, 3 runs (9 k-points): from 45 s (112 atoms, 5 steps) to 68 s (111 atoms, 9 steps) on 16 vCPUs (AMD EPYC), summing to 2.8 min.", "r²SCAN single point, 7 runs (111 atoms): from 23 s (9 k-points) to 58 s (9 k-points, spin-polarised) on 16 vCPUs (AMD EPYC), summing to 5.4 min.", "r²SCAN single point, 2 runs (14 atoms): 8 s (144 k-points) and 8 s (72 k-points) on 4 vCPUs (AMD EPYC).", "Together these used 2.7 vCPU-hours.", "Its runs, timed or not, include those on the perfect crystal, but not any shared ones behind its element's energy."]}}